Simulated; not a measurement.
{"formula": "Cu2GeTe3", "space_group": "Imm2", "property": "core-level shift in X-ray photoemission", "of": {"line": "Cu 2p", "reference": "copper, in space group 225"}, "method": {"name": "r²SCAN without spin–orbit coupling, with a core electron lifted to the Fermi level on one atom in a supercell of 48 atoms, and the valence electrons relaxed (ΔSCF). Our own script subtracts the reference crystal's result", "program": "VASP 6.6.1", "known_error": "In our tests on 43 lines of metals it missed the measured shifts by 0.3 eV on average, and Pd's and Pt's in intermetallics were about 0.6 too high."}, "notes": ["A positive shift is a higher binding energy than the reference's. The initial-state part is from the level's depth in the ground state, and the screening part is positive where the hole is screened less well than in the reference. Satellites, vibrations and surfaces are left out.", "The level's depth is from the crystal's own cell, and the screening part from two runs of the supercell with the same settings, with the hole and without. There the hole's atom is a species of its own, and the others may have softer PAW files.", "The reference was calculated at its measured structure.", "The remaining notes are on the crystal's structure and ground state.", "r²SCAN+rVV10 puts Cu's and Ag's filled d levels too high, so such a compound's gap is typically 0.6 to 1.1 eV too narrow, and can close."], "structure": {"cell": {"a": 4.27, "b": 12.586, "c": 5.89}, "sites": [["Cu", "4d", 0, 0.3325, 0], ["Ge", "2a", 0, 0, 0.0246], ["Te", "2b", 0, 0.5, 0.2435], ["Te", "4d", 0, 0.173, 0.2672]], "relaxed_in": "r²SCAN+rVV10", "starting_structure": "a calculated one from the Materials Project"}, "values": {"binding_energy_from_the_fermi_level_eV": 932.81, "binding_energy_shift_eV": 0.11, "initial_state_part_eV": -0.43, "screening_part_eV": 0.54, "counted_from": "the Fermi level", "reference_counted_from": "the Fermi level"}, "ground_state": {"method": "r²SCAN+rVV10", "program": "our DFT code", "energy_above_hull_meV_per_atom": 15, "magnetic_order": "none"}, "run_times": {"this_property": ["VASP, r²SCAN ground state with its core levels, 2 runs: 18 s (1 atom, 26×26×26 k-mesh) and 66 s (6 atoms, 560 k-points) on 16 vCPUs.", "VASP, r²SCAN ΔSCF core-level binding energy from a ground state and a core-hole run, 2 runs: 3.9 min (27 atoms, 4×4×4 k-mesh) and 9.7 min (48 atoms, 3×3×3 k-mesh) on 16 vCPUs (AMD EPYC).", "Together these used 4.0 vCPU-hours.", "Its runs, timed or not, include those on its reference."]}}